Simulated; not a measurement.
{"formula": "Sr2InTaO6", "space_group": "P2_1/c", "property": "point defect", "of": {"defect": "Ta vacancy"}, "method": {"name": "DD-RSH-CAM supercell at one k-point, with the atoms held where r²SCAN left them after a search in PBEsol, and corrected for its size, with a higher spin's energy counted from its closed shell's by a second code", "program": "VASP 6.6.1, with our DFT code for the band gap and the permittivities, our DFT code for the energy of a higher spin against its closed shell, and pydefect 0.10.1 for the correction", "known_error": "This sort of defect wasn't checked systematically, but donors' levels deeper than 0.1 eV were 0.4 eV from measured ones on average, and anion vacancies' 0.2 eV. None of those checks against measurement had a state whose energy was counted from its closed shell's by a second code, as one is here."}, "notes": ["Charges from +3 to −5 were calculated, in a supercell of 80 atoms whose images lie 11.5 Å apart. There, at one mean-value k-point, away from Γ, VASP relaxed 83 defect structures with PBEsol, and then, with r²SCAN, the best at each charge that the defect held. A relaxation stops, often at its first step in the second functional, once it is predicted to gain under 4 meV more in the first or 8 meV in the second, and that gain is counted. One that runs out of steps may have up to 50 meV left. The size correction (after Kumagai and Oba) uses a static permittivity of 20 to 23 by axis.", "The remaining notes are on the crystal's structure and ground state.", "In a wide-gap oxide of Ti, V, Nb, Ta, Mo or W, the gap in r²SCAN is typically 0 to 15% below the measured edge of absorption, by our tests."], "caution": "Some of these results are doubtful; see the notes after them.", "values": {"host_band_gap_eV": 7.24, "stable_charges": null, "transition_levels": [{"charges": "+3/+2", "above_valence_band_eV": 2.01, "below_conduction_band_eV": 5.23}, {"charges": "+2/0", "above_valence_band_eV": null, "below_conduction_band_eV": null}, {"charges": "0/-1", "above_valence_band_eV": 2.69, "below_conduction_band_eV": 4.55}, {"charges": "-1/-5", "above_valence_band_eV": null, "below_conduction_band_eV": null}]}, "structure": {"cell": {"a": 5.735, "b": 5.766, "c": 9.933, "beta": 125.19}, "sites": [["Sr", "4e", 0.2555, 0.0292, 0.7496], ["In", "2a", 0, 0, 0], ["Ta", "2d", 0.5, 0, 0.5], ["O", "4e", 0.1913, 0.0158, 0.2606], ["O", "4e", 0.2623, 0.7064, 0.0352], ["O", "4e", 0.3327, 0.2264, 0.0375]], "relaxed_in": "r²SCAN", "starting_structure": "a measured one from the Crystallography Open Database"}, "ground_state": {"method": "r²SCAN", "program": "our DFT code", "energy_above_hull_meV_per_atom": 0, "magnetic_order": "none"}, "notes_on_the_results": {"notes": ["VASP then ran DD-RSH-CAM on ten of the defect's structures and on the perfect cell, with the atoms held. Those are the states that were stable in r²SCAN or might become so, and the hybrid hasn't tested any other charge. The valence-band top is the perfect cell's highest level, moved by r²SCAN's step from its k-point to the true top, and the gap of 7.2 eV is DD-RSH-CAM's by our DFT code. These values leave out spin–orbit coupling, which narrows the ground state's gap by 0.03 eV. DD-RSH-CAM's share of exact exchange falls from 100% at short range to 24% at long range, which is the inverse of the crystal's electronic permittivity, and is half way between at 0.3 Å. Where a band edge is made of d levels whose shell isn't full, DD-RSH-CAM's gap can be far too wide: by 1 to 3 eV in the monoxides from MnO to NiO (Liu et al., 2020, J. Phys.: Condens. Matter 32, 015502). In our tests it is 0.7 eV too wide in TiO₂, whose shell is empty, and in LiCoO₂, whose cobalt has no moment, it is 6.5 eV where HSE06 gives 4.2.", "The study in r²SCAN has these doubts. The closed shell at a charge of +1 came out unstable beside a stable open one, from whose structure it wasn't started. So a lower form or spin of it may have been missed, and its energy and levels aren't settled. By this method a hole also traps itself in the perfect crystal, by 0.59 eV, so no more than the rest of its depth binds it to the defect. The hybrid ran only on its structures, so a level beside a charge of +1 isn't settled here either.", "A hybrid can put a charge's structures and spins in another order than r²SCAN does, and tends to favour bonds between anions. So any other one that r²SCAN had relaxed was to be repeated too, if by r²SCAN's differences of energy it would come within 0.2 eV of being stable in DD-RSH-CAM, or within 0.8 eV where it has more such bonds than r²SCAN's choice. None came so near.", "As the Fermi level rises through the gap, the defect's charge seems to go from +3 to +2, then 0, then −1, then −5. (+3/+2) lies 2.01 eV above the valence-band top and 5.23 eV below the conduction-band bottom. (+2/0) isn't settled, and came out 2.62 eV above the valence-band top and 4.63 eV below the conduction-band bottom. It takes more than one electron at once (negative U), and there the charge +1 lies 0.23 eV higher. (0/−1) lies 2.69 eV above the valence-band top and 4.55 eV below the conduction-band bottom.", "At a charge of −5, its 6 nearest O (at first 1.99 Å away) move about 0.2 Å outwards. At a charge of −1, one O atom nearby moves 1.6 Å, and then has 2 O at 1.48 Å. At a charge of 0, with one unpaired electron and 84% of the atoms' spin on one O, one O atom nearby moves 1.7 Å, and then has 2 O at 1.45 Å. At a charge of +2, with one unpaired electron and 67% of the atoms' spin on one O, one O atom nearby moves 1.7 Å, and then has 1 O at 1.40 Å, while one other O atom moves 1.7 Å, and 5 atoms have between them formed 3 O–O bonds of 1.40 to 1.46 Å. At a charge of +3, with two unpaired electrons and 84% of the atoms' spin on four O, one O atom nearby moves 1.6 Å, and then has 2 O at 1.38 Å, while 2 other O atoms move 1.0 to 1.4 Å, and 5 atoms have between them formed 3 O–O bonds of 1.36 to 1.39 Å.", "Where a closed shell's last filled and first empty orbitals lay close in energy and were at least partly localised, our DFT code relaxed it in r²SCAN both without spin and as a triplet. For the charge of +3, where they lay 0.10 eV apart, the triplet was then relaxed in VASP too, and there it lies 0.50 eV lower than the closed shell, and so takes its place. Our DFT code then ran DD-RSH-CAM on both spins, each held at its own structure in r²SCAN. The higher spin's energy is VASP's for the closed shell plus our DFT code's difference, and its atoms' spins are our DFT code's, by Hirshfeld's partition. In DD-RSH-CAM the triplet at +3 is 1.50 eV lower than the closed shell, and takes its place. No state with opposed spins and no net moment was sought.", "At a charge of +2, DD-RSH-CAM leaves a force of 3.1 eV/Å, net of any in the perfect cell, on an atom, so that state might gain up to some tenths of an eV by relaxing.", "At a charge of −3 or above, the vacancy's holes can bond the anions around it in many ways. So further starting structures brought those anions together, or moved one towards the empty site. The most promising new structures, if any, were also relaxed in r²SCAN, and count where it finds them clearly lower. A still lower one isn't ruled out. At a charge of −5 the correction for the cell's size is 3.5 eV. It takes the charge as a point, and hasn't been tested here at so high a charge, so what rests on that state is less sure than usual.", "Each charge's spin was chosen at a k-point that splits degenerate levels, and in PBEsol unless another came close there or a triplet was run as above, so a higher one may be the true one. Only the nearest neighbours are listed, so longer bonds may be left out.", "Separate calculations, on this crystal or similar ones, suggest that, at a charge of −2, −3, −4 or −5, the vacancy may have a lower structure than this search found, in which an atom of another element has left its own site for the empty one. So the values that this is estimated to change most aren't given, and others may be off by some tenths of an eV. The other values and notes are for the structures that were found, which may persist behind a barrier that wasn't calculated."]}, "run_times": {"this_property": ["Our DFT code, r²SCAN DFPT permittivity and Born charges with their ground state (20 atoms, 36 k-points, further k-points of its own for the field's response): 23 s on 16 vCPUs (AMD EPYC).", "Our DFT code, RPA@r²SCAN dielectric matrix at one q-point with its ground state (20 atoms, 2 k-points, 1,120 empty bands, 150 eV screening cutoff): 17 s on 16 vCPUs (Intel Xeon).", "Our DFT code, DD-RSH-CAM single point (20 atoms, 24 k-points): 57 s on 16 vCPUs (Intel Xeon).", "Our DFT code, DD-RSH-CAM's screened stand-in single point with band energies (20 atoms, 24 k-points, bands at 6 k-points): 3.5 min on 16 vCPUs (Intel Xeon).", "Our DFT code, r²SCAN single point (20 atoms, 36 k-points): 16 s on 4 vCPUs (Intel Xeon).", "Our DFT code, HSE06 single point with band energies (20 atoms, 24 k-points, bands at 6 k-points): 62 s on 16 vCPUs (AMD EPYC).", "Our DFT code, r²SCAN single point with band energies (20 atoms, 64 k-points, bands at 4 k-points): 21 s on 4 vCPUs (Intel Xeon).", "Our DFT code, r²SCAN DFPT Γ-point phonons, permittivity and Born charges with their ground state (20 atoms, 36 k-points, further k-points of its own for the field's response): 56 s on 16 vCPUs (AMD EPYC).", "pydefect, finite-size charge corrections, 116 runs: 1 to 4 s each on 4 vCPUs, summing to 3.5 min.", "Our DFT code, r²SCAN relaxation of a supercell's atoms, to compare its spins, 2 runs (79 atoms, 1 k-point): 2.2 min (4 steps) and 16 min (spin-polarised, 11 steps) on 4 vCPUs (Intel Xeon).", "Our DFT code, DD-RSH-CAM single point of a supercell, to compare its spins, 2 runs (79 atoms, 1 k-point): 15 min (spin-polarised) and 15 min on 4 vCPUs (Intel Xeon).", "Its runs, timed or not, include those on the perfect crystal, and the semilocal search for the defect's structures."]}}